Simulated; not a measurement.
{"formula": "Tl6PbCl8", "space_group": "R-3", "property": "refractive index and optical absorption", "method": {"name": "r²SCAN with spin–orbit coupling, by independent particles, with the shift that would give HSE06's gap without the coupling, and without excitons, local fields or phonons", "program": "dft", "known_error": "In our tests it missed 15 measured gaps of compounds of Tl, Pb or Bi by 0.4 eV on average, mostly too low, and eight refractive indices were 4% too high."}, "notes": ["Each transition is smeared by 0.1 eV, which limits how well an onset is placed.", "In our tests on five halides of Tl or Pb, HSE06's gap with the coupling was 0.4 to 1.0 eV narrower than the measured one.", "The remaining notes are on the crystal's structure and ground state.", "Without spin–orbit coupling, the gap in r²SCAN+rVV10 of a halide of Tl or Pb is typically about 10% too narrow.", "With spin–orbit coupling a gap in r²SCAN+rVV10 is usually too narrow, so it needn't be nearer the real one than the gap without."], "values": {"refractive_index_at_long_wavelengths": 2.13, "electronic_permittivity": 4.54, "refractive_index_at_589_nm": 2.24, "refractive_index_at_589_nm_by_polarisation": {"across c": 2.23, "along c": 2.25}, "birefringence_at_long_wavelengths": 0.012, "birefringence_at_589_nm": 0.019, "abbe_number": 14, "onset_of_direct_absorption_at_1_per_μm_eV": 3.64, "onset_above_band_gap_eV": 0.04, "onset_of_direct_absorption_at_10_per_μm_eV": 3.7, "direct_absorption_at_589_nm_per_μm": 0, "efficiency_of_an_ideal_solar_cell_0.5_μm_thick_by_direct_absorption_percent": 0.7}, "structure": {"cell": {"a": 9.352, "c": 18.593}, "sites": [["Tl", "18f", 0.0148, 0.4043, 0.92], ["Pb", "3a", 0, 0, 0], ["Cl", "6c", 0, 0, 0.33], ["Cl", "18f", 0.0018, 0.2545, 0.0866]], "relaxed_in": "r²SCAN+rVV10", "starting_structure": "a calculated one from the Alexandria database"}, "ground_state": {"method": "r²SCAN+rVV10", "program": "dft", "energy_above_hull_meV_per_atom": 42, "magnetic_order": "none"}, "notes_on_the_results": {"notes": ["Every transition is moved up by 0.44 eV, which without the coupling would make the least direct gap 4.12 eV, as in HSE06. The coupling narrows r²SCAN's least direct gap by 0.48 eV, to 3.20 eV, which the shift makes 3.64 eV. It narrows r²SCAN's band gap by 0.46 eV, and the same change turns the 4.06 eV in HSE06 into 3.60 eV.", "Up to 11 eV, the mean ε₂, smoothed by 0.1 eV, has a peak of 6.7 at 5.6 eV.", "Without the coupling, by the same functional and shift, absorption would reach 1 per μm at 4.12 eV, which is 0.06 eV above its band gap of 4.06 eV; the index at 589 nm would be 2.18; the Abbe number would be 17.2; a film's efficiency would be 0.0%."]}, "run_times": {"this_property": ["r²SCAN single point, 2 runs (15 atoms): 13 s (3×3×3 k-mesh) and 24 s (80 k-points) on 4 vCPUs (Intel Xeon).", "r²SCAN single point with band energies, 3 runs (15 atoms, 3×3×3 k-mesh): from 9 s (bands at 45 k-points) to 10 s (bands at 80 k-points) on 16 vCPUs, summing to 28 s.", "HSE06 single point with band energies (15 atoms, 16 k-points, bands at 6 k-points): 34 s on 16 vCPUs (Intel Xeon).", "r²SCAN+SOC single point with band energies (15 atoms, 3×3×3 k-mesh, with a search for the band edges over many further k-points): 15 s on 16 vCPUs (Intel Xeon).", "r²SCAN+SOC single point with independent-particle optics (15 atoms, 3×3×3 k-mesh, 9×9×9 k-mesh for the optics, 312 bands): 9.8 min on 16 vCPUs (Intel Xeon).", "r²SCAN single point with independent-particle optics (15 atoms, 3×3×3 k-mesh, 9×9×9 k-mesh for the optics, 156 bands): 67 s on 16 vCPUs (Intel Xeon).", "r²SCAN single point with independent-particle optics (15 atoms, 50 k-points, 156 bands, k·p interpolation between the k-points): 1.7 min on 4 vCPUs (Intel Xeon).", "Together these used 3.4 vCPU-hours."]}}